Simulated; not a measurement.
{"material": "W(110) on CaZrO₃(001) (orthorhombic perovskite structure)", "family": "metal films on oxides and halides", "design": {"metal": "W(110)", "substrate": "CaZrO3(001)"}, "interface": "W(110) on CaZrO₃(001) (orthorhombic perovskite structure)", "metal_structure": "bcc", "model": "A clean film on a clean face, at 0 K. It is strained to a common cell with at least six of its atoms to a layer, and never to a smaller one or a multiple of that, even where the two lattices match, so it usually meets the face at many different sites. The work of adhesion is the work to part them, or twice the metal's surface energy if that is less. The contact angle follows from it by the Young–Dupré equation.", "method": "r²SCAN+rVV10 with PAW at 450 eV, in the DFT code. The learned potential PET-MAD searched for the face's reconstruction and the film's placing, and DFT relaxed the lowest that it found, with the ceramic's lower half held and the film's outer layers rigid. There is no dipole correction. Each material's crystal and surface energy, and an insulator's band edges, were calculated once beforehand, and aren't among this design's timed runs.", "check_against_measurements": {"summary": "The work of adhesion was compared with published wetting, mostly read at second hand (Harding 1970, Ogino 1973, Li 1992, Gladkikh 2015, and others). Nearly all is of liquid drops, whose works were divided by 0.78, the median ratio of the liquids' measured tensions to the calculated surface energies. On 46 pairs, changes were 0.73 J/m² off, against 0.84 for predicting none, but changes of substrate alone were no better than predicting none, and Fe, Co and Ni on silica came out about 1 J/m² too low. So the least change is supported only for a change of metal. A single contact angle, fitted to all pairs, does better, at 0.60. Pairs that reacted in the laboratory were left out, though some are allowed here, such as Ti on MgO. The angle was not scored, and the height and the barrier are unchecked. Three pairs that were found later, on Y₂O₃ and BaTiO₃, were missed by 0.4 to 0.6 J/m², and leave those figures nearly as they are. Only 16 of the listed crystals were compared, so the rest are unchecked, as are films of Sb, Bi and compounds.", "properties": {"work of adhesion": {"bar": "missed, with an error in a change of 0.73 J/m² where at most 0.45 was allowed, and 73% of signs right where 80% were needed", "least_change_taken_as_resolved": "0.8 J/m²"}}, "failed": {"a work of adhesion's change between two substrates": "an error in a change of 0.68 J/m², against a bar of 0.45 and 0.60 for predicting no change"}}, "known_limit": "The work to part is the strained film's, while the metal's surface energy is the unstrained one. The contact angle, the cap on the work of adhesion and any interface energy therefore mix the two, and may be biased where the strain changes the film's area by over 5%, as it does in this cell. The size of that bias wasn't calculated.", "work_of_adhesion_J_per_m2": 2.17, "work_to_part_J_per_m2": 2.17, "work_to_part_before_sides_relax_J_per_m2": 3.39, "work_to_part_by_PET_MAD_J_per_m2": 1.66, "given_back_as_sides_relax_J_per_m2": {"film": 0.34, "ceramic": 0.88}, "contact_angle_degrees": 116, "metal_surface_energy_J_per_m2": 3.91, "ceramic_surface_energy_mean_of_both_faces_J_per_m2": 1.5, "first_layer_above_highest_ceramic_atom_angstrom": 1.87, "first_layer_to_nearest_ceramic_atom": {"W–O": {"least_angstrom": 1.94, "mean_angstrom": 2.7, "film_atoms": 6, "film_atoms_near_the_least": 3, "near_means_within_angstrom": 0.35}, "W–Ca": {"least_angstrom": 3.13, "mean_angstrom": 3.5, "film_atoms": 6, "film_atoms_near_the_least": 3, "near_means_within_angstrom": 0.35}, "W–Zr": {"least_angstrom": 3.04, "mean_angstrom": 3.45, "film_atoms": 6, "film_atoms_near_the_least": 3, "near_means_within_angstrom": 0.35}}, "in_the_top_angstrom_of_a_cell_of_the_bare_face": "4 O, 2 Ca and 2 Zr", "area_angstrom2": 46.0, "film_principal_strains": [0.0511, 0.032], "angle_as_laid_between_film_shortest_in_plane_bond_and_face_shortest_repeat_degrees": 0.0, "k_mesh": [5, 3, 1], "electron_barrier_with_HSE06_edges_eV": 1.65, "ceramic_HSE06_gap_on_its_mesh_eV": 5.66, "barrier_range_over_the_middle_atoms_eV": 0.63, "barrier_definition": "The bulk's HSE06 conduction edge, lined up on the electrostatic potential at the slab's middle atoms, less the slab's r²SCAN+rVV10 Fermi level. The range is the span of those atoms' line-ups. That span is between single sites of a thin, relaxed slab, and isn't the mean's error. In 173 test designs the innermost atoms alone moved the mean by at most about 0.25 eV.", "bulk_HSE06_and_r2SCAN_edges_seconds_on_16_CPUs": 69, "crystals": ["CaZrO₃ is indexed in Pnma, with a = 5.755 Å, b = 7.991 Å, c = 5.565 Å, as DFT relaxed it. It started from the Crystallography Open Database's entry 1532747, which PET-MAD relaxed first."], "structure_relaxed_by_PET_MAD": {"cell_angstrom": [[5.755, 0.0, 0.0], [0.0, 7.991, 0.0], [0.0, 0.0, 29.608]], "elements": ["O", "O", "O", "Ca", "Zr", "Zr", "Ca", "O", "O", "O", "O", "O", "O", "Ca", "Zr", "Zr", "Ca", "O", "O", "O", "O", "O", "O", "Ca", "Zr", "Zr", "Ca", "O", "O", "O", "O", "O", "O", "Ca", "Zr", "Zr", "Ca", "O", "O", "O", "W", "W", "W", "W", "W", "W", "W", "W", "W", "W", "W", "W", "W", "W", "W", "W", "W", "W", "W", "W", "W", "W", "W", "W"], "positions_angstrom": [[4.909, 3.932, 5.5], [4.909, 0.064, 5.5], [2.657, 5.993, 5.687], [0.242, 1.998, 6.229], [3.162, 7.918, 6.335], [3.162, 4.067, 6.335], [0.3, 5.993, 6.01], [2.628, 1.997, 6.313], [1.221, 4.354, 7.431], [1.222, 7.632, 7.431], [3.927, 4.357, 8.133], [3.927, 7.628, 8.133], [5.479, 1.998, 8.465], [2.573, 5.993, 9.084], [0.063, 0.003, 9.065], [0.062, 3.992, 9.065], [3.201, 1.997, 9.221], [0.223, 5.993, 9.666], [1.729, 3.535, 10.206], [1.729, 0.461, 10.206], [4.61, 3.538, 10.821], [4.621, 0.454, 10.806], [3.123, 5.988, 11.325], [0.299, 1.991, 11.8], [2.909, 0.004, 11.907], [2.901, 3.999, 11.891], [5.504, 6.043, 11.948], [2.635, 1.998, 12.445], [1.126, 4.434, 13.017], [1.191, 7.52, 13.02], [3.99, 4.402, 13.665], [4.134, 7.526, 13.574], [5.499, 1.998, 14.052], [2.643, 6.082, 14.631], [0.047, 8.059, 14.756], [-0.004, 3.984, 14.688], [3.162, 2.052, 14.659], [6.108, 5.979, 15.322], [1.757, 3.488, 15.702], [1.97, 0.348, 15.457], [4.883, 0.616, 17.633], [7.818, 0.489, 17.418], [6.789, 3.253, 17.522], [5.768, 6.01, 17.367], [4.118, 3.27, 17.56], [8.894, 5.921, 17.737], [3.968, -0.764, 19.73], [6.826, -0.772, 19.678], [5.91, 1.873, 19.726], [4.954, 4.537, 19.703], [8.744, 1.912, 19.691], [7.77, 4.561, 19.668], [4.93, 0.565, 21.873], [7.807, 0.565, 21.873], [6.848, 3.229, 21.873], [5.889, 5.892, 21.873], [3.97, 3.229, 21.873], [8.766, 5.892, 21.873], [3.97, -0.767, 24.108], [6.848, -0.767, 24.108], [5.889, 1.897, 24.108], [4.929, 4.561, 24.108], [8.766, 1.897, 24.108], [7.807, 4.561, 24.108]]}, "structure_relaxed_by_DFT": {"cell_angstrom": [[5.755, 0.0, 0.0], [0.0, 7.991, 0.0], [0.0, 0.0, 29.608]], "elements": ["O", "O", "O", "Ca", "Zr", "Zr", "Ca", "O", "O", "O", "O", "O", "O", "Ca", "Zr", "Zr", "Ca", "O", "O", "O", "O", "O", "O", "Ca", "Zr", "Zr", "Ca", "O", "O", "O", "O", "O", "O", "Ca", "Zr", "Zr", "Ca", "O", "O", "O", "W", "W", "W", "W", "W", "W", "W", "W", "W", "W", "W", "W", "W", "W", "W", "W", "W", "W", "W", "W", "W", "W", "W", "W"], "positions_angstrom": [[4.909, 3.932, 5.5], [4.909, 0.064, 5.5], [2.657, 5.993, 5.687], [0.242, 1.998, 6.229], [3.162, 7.918, 6.335], [3.162, 4.067, 6.335], [0.3, 5.993, 6.01], [2.628, 1.997, 6.313], [1.221, 4.354, 7.431], [1.222, 7.632, 7.431], [3.927, 4.357, 8.133], [3.927, 7.628, 8.133], [5.479, 1.998, 8.465], [2.573, 5.993, 9.084], [0.063, 0.003, 9.065], [0.062, 3.992, 9.065], [3.201, 1.997, 9.221], [0.223, 5.993, 9.666], [1.729, 3.535, 10.206], [1.729, 0.461, 10.206], [4.604, 3.53, 10.799], [4.623, 0.449, 10.793], [3.122, 5.987, 11.31], [0.303, 1.991, 11.786], [2.907, -0.0, 11.91], [2.896, 4.002, 11.883], [5.493, 6.06, 11.946], [2.63, 1.998, 12.427], [1.102, 4.431, 12.974], [1.19, 7.508, 13.008], [3.955, 4.406, 13.655], [4.119, 7.529, 13.568], [5.477, 1.999, 14.02], [2.617, 6.088, 14.627], [0.053, 8.071, 14.744], [-0.024, 3.989, 14.636], [3.162, 2.042, 14.625], [6.121, 5.98, 15.279], [1.708, 3.44, 15.636], [1.959, 0.382, 15.435], [4.901, 0.554, 17.603], [7.871, 0.474, 17.405], [6.831, 3.255, 17.462], [5.828, 5.979, 17.326], [4.145, 3.264, 17.55], [8.92, 5.931, 17.701], [4.003, -0.748, 19.67], [6.865, -0.768, 19.634], [5.931, 1.883, 19.66], [4.985, 4.557, 19.648], [8.761, 1.926, 19.638], [7.798, 4.557, 19.631], [4.949, 0.576, 21.815], [7.826, 0.576, 21.815], [6.867, 3.24, 21.815], [5.908, 5.903, 21.815], [3.989, 3.24, 21.815], [8.785, 5.903, 21.815], [3.989, -0.756, 24.051], [6.867, -0.756, 24.051], [5.908, 1.908, 24.051], [4.948, 4.571, 24.051], [8.785, 1.908, 24.051], [7.826, 4.571, 24.051]]}, "run_times": ["search of a film's placings with PET-MAD (64 atoms): 95 s on 16 vCPUs (AMD EPYC).", "r²SCAN+rVV10 relaxation of a slab, 5 runs (24 to 64 atoms): 31 to 232 s each on 16 vCPUs (AMD EPYC).", "r²SCAN+rVV10 levels of a slab (64 atoms): 74 s on 16 vCPUs (Intel Xeon)."]}